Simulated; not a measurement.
{"material": "amorphous Al₄₆Ba₂₀Mg₁₉Si₁₅ oxynitride with 16% N", "nominal_atomic_percent": {"Al": 20.2, "Ba": 8.78, "Mg": 8.34, "N": 8.98, "O": 47.12, "Si": 6.59}, "how_its_cells_were_made": "The learned potential PET-MAD-S 1.6 cooled 6 melts of about 101 atoms (starting temperature 3300 to 4200 K) at 72 to 91 K/ps, with its pressure corrected to DFT's, to 45% of their starting temperature, and then to 300 K in a few ps. VASP, in r²SCAN+rVV10 without spin, then relaxed each glass's atoms and volume at 0 K. Springs kept the hot anions from pairing. So fast a quench leaves more disorder than a real glass has, and the composition may really crystallise or unmix.", "cell": "Number 2 of 6. One cell's values scatter about the glass's.", "atoms_in_the_cell": {"Al": 21, "Ba": 9, "Mg": 9, "N": 9, "O": 48, "Si": 6}, "structure": {"method": "A learned potential's quench, last relaxed in r²SCAN+rVV10 by our DFT code.", "cubic_cell_side_angstrom": 11.099, "positions_angstrom": {"Al": [[2.98, 6.36, 3.32], [4.51, 8.92, 6.94], [9.33, 3.33, 4.35], [2.47, 1.68, 4.18], [8.11, 8.87, 10.8], [7.17, 7.6, 8.24], [6.66, 2.47, 5.96], [6.52, 7.08, 2.54], [0.51, 2.48, 2.26], [2.81, 6.39, 6.4], [4.32, 0.9, 6.66], [9.47, 9.16, 8.01], [3.17, 3.62, 2.11], [6.71, 10.07, 2.18], [6.43, 5.98, 10.7], [5.49, 1.87, 3.15], [10.69, 2.59, 10.18], [4.46, 7.63, 9.23], [3.0, 0.76, 1.4], [5.57, 5.0, 7.85], [0.76, 7.77, 4.56]], "Ba": [[1.22, 2.75, 7.14], [2.21, 5.19, 10.34], [10.01, 5.44, 1.06], [9.64, 0.01, 4.88], [8.48, 1.38, 1.35], [8.84, 4.13, 7.98], [1.11, 9.42, 1.88], [8.81, 6.57, 5.05], [6.85, 0.47, 8.97]], "Mg": [[0.9, 4.72, 4.63], [6.63, 4.45, 3.03], [1.28, 8.25, 7.81], [10.15, 0.25, 9.14], [4.1, 8.83, 4.17], [5.56, 6.65, 5.58], [6.06, 10.55, 5.11], [3.96, 4.0, 5.22], [1.88, 11.06, 9.25]], "N": [[7.52, 7.28, 10.04], [3.28, 7.68, 7.78], [6.35, 0.32, 3.31], [6.11, 0.83, 6.52], [10.41, 8.41, 3.65], [3.82, 10.35, 5.92], [3.7, 1.89, 2.71], [9.76, 8.6, 0.65], [5.55, 8.63, 2.42]], "O": [[10.28, 4.39, 5.42], [8.45, 9.89, 2.7], [3.7, 4.79, 3.3], [1.24, 6.35, 3.57], [10.14, 2.09, 3.37], [8.26, 7.3, 2.42], [1.36, 0.88, 2.06], [6.33, 3.48, 7.43], [4.46, 5.38, 6.58], [1.56, 10.12, 7.31], [2.93, 1.1, 10.76], [10.91, 4.2, 9.53], [7.05, 10.1, 0.44], [4.26, 8.15, 10.88], [3.18, 7.67, 2.16], [3.78, 0.79, 8.41], [1.92, 9.16, 4.58], [6.84, 6.14, 7.29], [5.65, 8.61, 5.58], [0.85, 7.27, 11.03], [1.44, 0.52, 5.09], [6.24, 2.84, 1.72], [5.82, 3.12, 4.45], [9.96, 10.65, 7.31], [10.65, 8.08, 8.86], [5.28, 2.08, 10.36], [3.59, 7.04, 4.84], [0.99, 7.2, 6.2], [9.11, 1.86, 9.67], [3.23, 3.27, 8.98], [5.67, 8.69, 8.34], [8.76, 9.86, 9.47], [0.65, 9.88, 10.26], [6.17, 5.88, 1.34], [5.08, 5.93, 9.39], [8.37, 2.53, 5.6], [3.58, 10.16, 1.44], [8.57, 4.35, 3.15], [0.6, 1.44, 9.28], [1.56, 3.86, 1.46], [1.42, 3.02, 3.85], [2.18, 4.78, 6.03], [8.36, 8.23, 7.12], [6.43, 6.15, 4.01], [6.73, 4.2, 10.54], [4.17, 3.97, 0.64], [10.52, 2.66, 0.81], [3.45, 2.12, 5.68]], "Si": [[9.32, 8.55, 2.37], [10.99, 8.43, 10.47], [3.78, 1.93, 9.63], [2.12, 10.31, 5.79], [5.62, 3.36, 0.28], [4.23, 8.65, 1.33]]}}, "density": {"method": "The volume that VASP's r²SCAN+rVV10 gave after the learned potential's quench.", "known_error": "It was 4% from the measured density (root mean square) in 45 oxide glasses and dense films.", "g_per_cm3": 3.75}, "thermal_conductivity": {"method": "Calculated by the harmonic theory of Allen and Feldman, in r²SCAN+rVV10 without spin, by our plane-wave PAW DFT code. That relaxed the cell's atoms again at its volume, to 0.003 eV/Å, and found its force constants by perturbation theory, at 500 eV and Γ. They were interpolated to 4×4×4 wavevectors, with the long-ranged forces of the Born charges. A mode's diffusivity sums its couplings to the others by the heat flux, and we gave that sum's delta function a Gaussian's standard deviation of 1.3 meV, which is four spacings of the lower half of the modes. The modes have Bose–Einstein statistics, and the structure is frozen at every temperature. Anharmonicity, the long free paths of sound waves, any electrons' heat and a film's interfaces are left out.", "known_error": "It usually reads low, and it failed its check on films. For about 55 bulk oxide glasses at room temperature, it gave a median 0.8 of the measured value, and 0.65 to 1.1 for eight in ten. About a quarter of those were measured as diffusivities, which we multiplied by our own heat capacities. For 19 oxide and nitride films the median was 0.8 too, but that range was 0.5 to 1.6, and it predicted the changes between one laboratory's films no better than assuming none. In–Zn and In–Ga–Zn oxides read 0.45 to 0.75, and no oxide of Hf or Zr could be checked. Other temperatures are nearly unchecked, and the cold values can be much lower still, as Si₃N₄'s was at 100 K.", "at_300_k_w_per_m_k": 0.885, "along_x_y_and_z_at_300_k_w_per_m_k": [0.827, 0.905, 0.923], "by_temperature_w_per_m_k": {"100 K": 0.394, "150 K": 0.584, "200 K": 0.72, "250 K": 0.817, "300 K": 0.885, "400 K": 0.972, "500 K": 1.02, "600 K": 1.05}}, "dielectric_response": {"method": "Perturbation theory in r²SCAN+rVV10 by our DFT code, on a shifted 2×2×2 mesh, with the ions' part from the harmonic modes at Γ. One soft mode can dominate that part in a cell.", "known_error": "These weren't themselves checked against measurements. In 356 oxide cells both constants were a median 2% above those of a method in VASP, whose static constant erred by about 25% against measured oxides. That one was 1.6 to 1.8 times too high for five of nine films with much La or Zr, and only 0.4 to 0.6 of the four highest measured constants, those of Nb₂O₅, SrTa₂O₆, LaLuO₃ and a bismuth borate.", "electronic_dielectric_constant": 3.12, "static_dielectric_constant": 12.0, "mean_born_charges_e": {"Al": 2.53, "Ba": 2.65, "Mg": 1.97, "N": -2.23, "O": -1.94, "Si": 3.09}}, "run_times": ["r²SCAN+rVV10 relaxation, perturbation theory with a field and Allen–Feldman sums in our DFT code (102 atoms): 450 s on 16 vCPUs (AMD EPYC)."]}